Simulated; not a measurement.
{"formula": "Ag6HgF8", "space_group": "R-3", "property": "spin–orbit splittings at the band edges", "method": {"name": "r²SCAN with spin–orbit coupling", "program": "dft", "known_error": "In our tests on 11 semiconductors with no atom heavier than tellurium, r²SCAN's split-off energies were typically 5% under the measured ones (in Carrier and Wei, arXiv:cond-mat/0403409), while its gaps are usually too narrow, and its spin splittings have had only one test against measurement (Sakano et al., arXiv:1205.3005)."}, "notes": ["The bands, and so the gap, were made self-consistent with spin–orbit coupling, with no atom moved.", "The crystal has an inversion, which with time reversal keeps every level twofold, so no band's spins are split.", "Coordinates of k are in the reciprocal axes of the conventional cell.", "The remaining notes are on the crystal's structure and ground state.", "r²SCAN puts Cu's and Ag's filled d levels too high, so such a compound's gap is typically 1 to 2 eV too narrow, and can close."], "values": {"r²SCAN_gap_without_the_coupling_eV": 0.37, "r²SCAN_gap_with_the_coupling_eV": 0.31, "valence_top_at": "zone-boundary point k = (0, 1, 0.5)", "conduction_bottom_at": "Γ", "valence_spin_splitting_meV": 0, "valence_spin_splitting_coefficient_α_eV_Å": 0, "conduction_spin_splitting_meV": 0, "conduction_spin_splitting_coefficient_α_eV_Å": 0}, "structure": {"cell": {"a": 9.844, "c": 7.867}, "sites": [["Ag", "18f", 0.015, 0.2332, 0.6511], ["Hg", "3a", 0, 0, 0], ["F", "6c", 0, 0, 0.3254], ["F", "18f", 0.0487, 0.2441, 0.1152]], "relaxed_in": "r²SCAN", "starting_structure": "a calculated one from the Alexandria database"}, "ground_state": {"method": "r²SCAN", "program": "dft", "energy_above_hull_meV_per_atom": 52, "magnetic_order": "none"}, "notes_on_the_results": {"notes": ["Without the coupling, neither edge is a threefold level that lies clear of the other bands, so no split-off energy is given."]}, "run_times": {"this_property": ["r²SCAN+SOC single point with band energies (15 atoms, 80 k-points, with a search for the band edges over many further k-points): 54 s on 16 vCPUs (Intel Xeon)."]}}